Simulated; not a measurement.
{"formula": "YScMn2Si2C", "space_group": "Cm", "property": "magnetic ground state among collinear orders", "method": {"name": "r²SCAN", "program": "dft", "known_error": "On metals of V to Ni other than oxides and halides in our tests, it told rightly whether a magnet has a net moment or is an antiferromagnet in 82 of 96, made strong magnets' net moments 14% too large on average, and gave moments to 13 of 22 that have no magnetic order. Its competing phases and elements may have used any of our builds. Put on one zero, their energies agreed within 0.13 meV per atom in nine of ten, but about one magnetic run in fifty ended in another state."}, "notes": ["The moments are spins alone, and a site's is that within a sphere whose radius is about 0.4 of its atom's shortest bond.", "A label such as Mn1 counts that element's sites, in the structure's order.", "The polarisation is averaged over about 0.1 eV.", "Moments that are too large can reverse the polarisation's sign, as they do in iron.", "In our tests r²SCAN made most magnetic metals' net moments too large, a few by over half. A weak moment can be several times too large, and even a large one may not be real."], "caution": "Some of these results are doubtful; see the notes after them.", "structure": {"cell": {"a": 10.676, "b": 3.74, "c": 6.838, "beta": 127.47}, "sites": [["Y", "2a", 0, 0, 0], ["Sc", "2a", 0.1344, 0, 0.5754], ["Mn", "2a", 0.3677, 0, 0.2065], ["Mn", "2a", 0.7721, 0, 0.3793], ["Si", "2a", 0.4288, 0, 0.611], ["Si", "2a", 0.7074, 0, 0.9615], ["C", "2a", 0.574, 0, 0.306]], "relaxed_in": "r²SCAN", "starting_structure": "a calculated one from the Open Quantum Materials Database"}, "values": {"magnetic_order": "ferrimagnetic", "kind_of_order_is_decided_in_this_method": true, "net_moment_μB_per_formula_unit": 0.07, "magnetisation_T": 0.007, "site_moments_μB": {"Mn1": 2.29, "Mn2": -2.21, "Si2": -0.03}, "spin_polarisation_at_fermi_level_percent": 5, "list_of_orders": [{"order": "the ground state's order (spins opposed in all of the Mn1–Mn2 pairs at 2.72 Å, all at 3.72 Å and all at 5.35 Å)", "energy_meV_per_magnetic_atom": -120}, {"order": "spins opposed in all of the Mn1–Mn2 pairs at 2.72 Å, all at 3.72 Å and none at 5.35 Å", "energy_meV_per_magnetic_atom": -71}, {"order": "spins opposed in none of the Mn1–Mn2 pairs at 2.72 Å, none at 3.72 Å and all at 5.35 Å", "energy_meV_per_magnetic_atom": -49}, {"order": "spins opposed in none of the Mn1–Mn2 pairs at 2.72 Å, all at 3.72 Å and all at 5.35 Å", "energy_meV_per_magnetic_atom": -20}, {"order": "parallel spins (1.8 μB on Mn)", "energy_meV_per_magnetic_atom": 0}]}, "ground_state": {"method": "r²SCAN", "program": "dft", "energy_above_hull_meV_per_atom": 17}, "notes_on_the_results": {"notes": ["By their coarse meshes of k-points, the list's energies can be several meV off.", "Spins are opposed in all of the Mn1–Mn2 pairs at 2.72 Å and in all at 3.72 Å.", "This is the lowest state found from 25 collinear starts. The list's distances and energies, per Mn, are from rougher runs with fewer k-points, on one structure close to the final one. With the two compared states relaxed and with the full k-points, this state lies 79 meV per Mn below parallel spins. The list leaves out further states, from −17.4 up."]}}